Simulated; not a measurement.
{"formula": "Sc4IrBi", "space_group": "P2_1/m", "property": "plasma frequency and Fermi velocity", "method": {"name": "r²SCAN", "program": "The DFT code and BoltzTraP2 26.3.1", "known_error": "In our tests on 28 metals, its plasma frequencies missed the measured ones by 13% in the median and were mostly too high, most of all in the magnets Fe and FeSn, at 1.7 and 2.6 times the measured."}, "notes": ["BoltzTraP2 interpolated the bands from 1650 irreducible k-points. The sums over the Fermi surface are at 300 K, without spin–orbit coupling. The plasma frequency is Drude's, unscreened. All electrons are taken to have one mean free path λ, which isn't calculated. Correlations that make electrons heavier are left out.", "These are the figures of the magnetic order that is given, and can change much with that order."], "caution": "The crystal's structure or ground state is in some doubt; see the notes after the results.", "values": {"plasma_frequency_eV": 1.86, "rms_fermi_velocity_1e5_m_per_s": 2.0, "resistivity_times_mean_free_path_1e-16_ohm_m2": 30.7, "lowest_plasma_frequency_eV": 1.38, "highest_plasma_frequency_eV": 2.08, "resistivity_times_mean_free_path_along_best_axis_1e-16_ohm_m2": 24.0, "resistivity_times_mean_free_path_along_worst_axis_1e-16_ohm_m2": 52.3, "spin_polarisation_of_current_percent": 26}, "structure": {"cell": {"a": 5.449, "b": 6.091, "c": 8.132, "beta": 99.04}, "sites": [["Sc", "2e", 0.139, 0.25, 0.0504], ["Sc", "2e", 0.803, 0.25, 0.6695], ["Sc", "4f", 0.3292, 0.5067, 0.7551], ["Ir", "2e", 0.6413, 0.25, 0.9638], ["Bi", "2e", 0.2296, 0.25, 0.4251]], "relaxed_in": "r²SCAN", "starting_structure": "a calculated one from the Alexandria database"}, "ground_state": {"method": "r²SCAN", "program": "dft", "energy_above_hull_meV_per_atom": 83, "magnetic_order": "ferromagnetic", "kind_of_order_is_decided_in_this_method": false}, "notes_on_the_results": {"notes": ["The plasma frequency is 2.08 eV along b, 2.02 normal to the bc plane and 1.38 along c, with a root mean square of 1.86.", "The resistivity times λ is 24.0 × 10⁻¹⁶ Ω m² along b, 27.1 at 2° from the normal to the bc plane and 52.3 at 2° from c, with a harmonic mean of 30.7.", "The mean plasma frequency is 1.47 eV for the majority spin and 1.13 eV for the minority spin, which add in squares. In these sums the two spins have 0.45 and 0.28 states per eV and atom, with root-mean-square velocities of 2.02 and 1.97 × 10⁵ m/s. With one relaxation time, the current's spin polarisation is 26%, in favour of the majority spin.", "The remaining notes are on the crystal's structure and ground state.", "The magnetic order is undecided, since the lowest states are too close to rank with confidence. DFT often gives a metal weak moments that the real one lacks, so this one's may not be real."]}, "run_times": {"this_property": ["r²SCAN single point with band energies, 9 runs (12 atoms, 336 k-points, spin-polarised): from 65 s (bands at 90 k-points) to 92 s (bands at 550 k-points) on 16 vCPUs (AMD EPYC), summing to 12 min.", "BoltzTraP2, band interpolation and Boltzmann transport, 4 runs (12 atoms): from 5 s (15 bands, 90 irreducible k-points) to 13 s (16 bands, 1,650 irreducible k-points) on 4 vCPUs (AMD EPYC), summing to 28 s.", "Together these used 3.1 vCPU-hours."]}}